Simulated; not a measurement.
{"formula": "CaMg2As2", "space_group": "P-3m1", "property": "vacancy", "of": {"defect": "As vacancy", "charge": 0}, "method": {"name": "r²SCAN supercell, relaxed in a fixed cell", "program": "dft", "known_error": "In 25 pure metals the vacancy's energy was 0.3 eV from the measured one on average and up to 1.1 eV off, and five vacancies other than O's in compounds with a gap were 0.2 to 1.1 eV too low; no alloy or metallic compound was checked, and of magnetic compounds only two oxides, whose O vacancies were 0.3 and 0.9 eV too high."}, "notes": ["It is in a supercell of 60 atoms that repeats every 11.2 Å.", "In the compound the chemical potential of As is at most its element's, and wherever it is lower, the vacancy costs less by as much.", "This functional tends to spread electrons that may really be localised, with a distortion and a deep level, and no starting structure was made to localise a single one.", "Only the neutral defect was calculated, though in a crystal with a gap a charged one may cost less.", "The remaining notes are on the crystal's structure and ground state.", "The gap in r²SCAN is typically 20 to 30% too narrow, by our tests."], "caution": "Some of these results are doubtful; see the notes after them.", "structure": {"cell": {"a": 4.347, "c": 7.117}, "sites": [["Ca", "1a", 0, 0, 0], ["Mg", "2d", "1/3", "2/3", 0.3662], ["As", "2d", "1/3", "2/3", 0.7492]], "relaxed_in": "r²SCAN", "starting_structure": "a measured one from the Crystallography Open Database"}, "values": {"formation_energy_with_its_atom_put_in_its_element_eV": 4.49, "the_same_with_no_atom_moved_eV": 4.63, "element_as": "black As (space group Cmce, not its usual form)", "change_of_net_moment_muB": null}, "ground_state": {"method": "r²SCAN", "program": "dft", "energy_above_hull_meV_per_atom": 0, "magnetic_order": "none"}, "notes_on_the_results": {"notes": ["Relaxing moves the nearest atoms: 4 Mg by between 0.09 Å inwards and 0.11 Å outwards; 3 Ca by 0.15 Å outwards.", "It has no moment in this cell, where both spins share an odd number of electrons equally, though a lone vacancy would have at least one unpaired. The crystal's gap in r²SCAN is 1.67 eV, and the vacancy leaves 1.0 electrons in the conduction band or near it. Electrons or holes crowd the band of so small a cell, and an estimate of that, 0.13 eV, has been taken off the energy. Even so, the vacancy's energy can lie 0.5 eV from a lone one's.", "A learned potential (PET-OMat) gave DFT its first guess, and found no other low minimum by pushing the atoms around this vacancy."]}, "run_times": {"this_property": ["The learned potential PET-OMat, relaxations of a supercell with a vacancy (59 atoms, 1 defect position): 29 s on 16 vCPUs (AMD EPYC).", "r²SCAN relaxation in a fixed cell, 2 runs (4 k-points): 18 s (59 atoms, 5 steps) and 22 s (60 atoms, 4 steps) on 16 vCPUs (AMD EPYC).", "r²SCAN single point, 3 runs (59 atoms): from 24 s (4 k-points, spin-polarised) to 35 s (3×3×3 k-mesh) on 16 vCPUs (AMD EPYC), summing to 85 s.", "r²SCAN single point, 3 runs: from 5 s (5 atoms, 324 k-points) to 29 s (59 atoms, 4 k-points) on 4 vCPUs, summing to 39 s.", "Together these used 44 vCPU-minutes.", "Its runs, timed or not, include those on the perfect crystal, but not any shared ones behind its element's energy."]}}